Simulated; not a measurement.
{"formula": "MgCd7Te8", "space_group": "F-43m", "property": "self-trapping of a carrier as a small polaron", "of": {"carrier": "electron"}, "method": {"name": "r²SCAN+rVV10 supercell at one k-point, searched from several distortions in PBEsol, with the carrier's self-interaction avoided by taking its energy from an orbital of the distorted, neutral cell and its forces from a run with a twentieth of it", "program": "VASP 6.6.1, with our DFT code for the permittivities", "known_error": "In 34 cases in oxides and halides, of which only three were free holes, it agreed with measurement on whether a carrier traps itself."}, "notes": ["A starting distortion around a single atom was calculated for Cd, and for no other element.", "Only a few of the crystal's bonds and sites were distorted, so a trap elsewhere isn't ruled out.", "The values leave out spin–orbit coupling.", "The remaining notes are on the crystal's structure and ground state.", "The gap in r²SCAN+rVV10 is typically 20 to 30% too narrow, by our tests.", "With spin–orbit coupling a gap in r²SCAN+rVV10 is usually too narrow, so it needn't be nearer the real one than the gap without."], "caution": "The crystal's structure or ground state is in some doubt; see the notes after the results.", "structure": {"cell": {"a": 13.013}, "sites": [["Mg", "4a", 0, 0, 0], ["Cd", "4b", 0.5, 0.5, 0.5], ["Cd", "24g", 0.0007, 0.25, 0.25], ["Te", "16e", 0.1236, 0.1236, 0.1236], ["Te", "16e", 0.625, 0.625, 0.625]], "relaxed_in": "r²SCAN+rVV10", "starting_structure": "an ordered model of a disordered alloy, made by putting other elements into a structure from the Materials Project or the Crystallography Open Database and relaxing it with the learned potential PET-OMat"}, "values": {"trapping_energy_eV": 0.0}, "ground_state": {"method": "r²SCAN+rVV10", "program": "our DFT code", "energy_above_hull_meV_per_atom": 1, "magnetic_order": "none"}, "notes_on_the_results": {"notes": ["The supercell has 64 atoms, and its images lie 13.0 Å apart. In that cell, at one mean-value k-point, away from Γ, VASP relaxed two starting distortions with PBEsol, in which none bound the electron, and then the likeliest of them with r²SCAN+rVV10. In r²SCAN+rVV10, at that k-point, the undistorted cell's lowest empty orbital is 53% on Te and 46% on Cd, counting only what lies within spheres about the atoms, which would miss much of it if it is s-like.", "No self-trapped electron was found. From the likeliest starting structure it spread too far to count as localised in both functionals, even when the forces that it exerts on the atoms were artificially increased. So the trapping energy is given as 0. A large polaron, wider than the cell, isn't ruled out.", "The remaining notes are on the crystal's structure and ground state.", "The ground state's band edges weren't searched for again with spin–orbit coupling, so its gap with that may be too wide."]}, "run_times": {"this_property": ["Our DFT code, r²SCAN single point, 2 runs (16 atoms): 9 s (16 k-points) and 15 s (4×4×4 k-mesh) on 4 vCPUs (AMD EPYC).", "Our DFT code, r²SCAN single point with band energies, 2 runs (16 atoms, 16 k-points): 10 s (bands at 2 k-points) and 31 s (bands at 22 k-points) on 4 vCPUs (Intel Xeon 6975P-C).", "Our DFT code, r²SCAN DFPT Γ-point phonons, permittivity and Born charges with their ground state (16 atoms, 4×4×4 k-mesh, 4×4×4 k-mesh for the density and further k-points of its own for the field's response): 2.1 min on 16 vCPUs (AMD EPYC)."]}}